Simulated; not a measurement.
{"formula": "SrTaF7", "space_group": "P2_1/m", "property": "point defect", "of": {"defect": "Li on Sr's site"}, "method": {"name": "HSE06 supercell at one k-point, with the atoms held where r²SCAN left them after a search in PBEsol, and corrected for its size", "program": "VASP 6.6.1, with our DFT code for the band gap and the permittivities, and pydefect 0.10.1 for the correction", "known_error": "Only two deep acceptors' levels were checked, which were 0.06 and 0.13 eV deeper than measured; it binds localised holes less deeply than our study in r²SCAN, by up to 2 eV in the widest gaps."}, "notes": ["Charges from +1 to −1 were calculated, in a supercell of 72 atoms whose images lie 9.9 Å apart. There, at one mean-value k-point, away from Γ, VASP relaxed seven defect structures with PBEsol, and then, with r²SCAN, the best at each charge that the defect held. A relaxation stops, often at its first step in the second functional, once it is predicted to gain under 4 meV more in the first or 8 meV in the second, and that gain is counted. One that runs out of steps may have up to 50 meV left. The size correction (after Kumagai and Oba) uses a static permittivity of 7.7 to 8.6 by axis.", "The remaining notes are on the crystal's structure and ground state.", "The gap of a halide in r²SCAN is typically 25 to 35% too narrow, by our tests."], "caution": "Some of these results are doubtful; see the notes after them.", "values": {"host_band_gap_eV": 7.85, "stable_charges": [1, -1], "further_charges_may_be_stable": true, "transition_levels": [{"charges": "+1/-1", "above_valence_band_eV": 1.43, "below_conduction_band_eV": 6.41}]}, "structure": {"cell": {"a": 4.875, "b": 7.218, "c": 6.718, "beta": 94.29}, "sites": [["Sr", "2e", 0.031, 0.25, 0.3169], ["Ta", "2e", 0.4644, 0.25, 0.7817], ["F", "2e", 0.1671, 0.25, 0.9542], ["F", "2e", 0.5837, 0.25, 0.5053], ["F", "2e", 0.649, 0.25, 0.0514], ["F", "4f", 0.1923, 0.0758, 0.6412], ["F", "4f", 0.3239, 0.5264, 0.2155]], "relaxed_in": "r²SCAN", "starting_structure": "a calculated one from the Materials Project"}, "ground_state": {"method": "r²SCAN", "program": "our DFT code", "energy_above_hull_meV_per_atom": 0, "magnetic_order": "none"}, "notes_on_the_results": {"notes": ["VASP then ran HSE06 on three of the defect's structures and on the perfect cell, with the atoms held. Those are the states that were stable in r²SCAN or might become so, and the hybrid hasn't tested any other charge. The valence-band top is the perfect cell's highest level, moved by r²SCAN's step from its k-point to the true top, and the gap of 7.8 eV is HSE06's by our DFT code. These values leave out spin–orbit coupling, which narrows the ground state's gap by 0.04 eV.", "As the Fermi level rises through the gap, the defect's charge goes from +1 to −1. (+1/−1) lies 1.43 eV above the valence-band top and 6.41 eV below the conduction-band bottom. It takes more than one electron at once (negative U), and there the charge 0 lies 0.32 eV higher.", "Counting from the valence-band top, the study from r²SCAN's energies, in the same gap, has (0/−1) at 2.69 eV. That study's energy at a charge of 0 isn't plain r²SCAN's, whose self-interaction tends to spread a carrier. The trapped hole's energy is taken from its orbital, as calculated in the same structure without that carrier.", "At a charge of −1, it has 3 F at 1.92 Å, where Sr had 10 F at 2.48 to 2.89 Å (of which 7 F are now 2.80 to 3.95 Å away), and lies 1.0 Å off the site. At a charge of +1, it has 7 F at 1.90 to 2.70 Å, where Sr had 10 F at 2.48 to 2.89 Å (of which 3 F are now 3.12 to 3.32 Å away), and lies 1.0 Å off the site, and one F atom has moved 1.2 Å towards the defect's site.", "At a charge of +1, HSE06 leaves a force of 1.2 eV/Å, net of any in the perfect cell, on an atom, so that state might gain up to some tenths of an eV by relaxing. With self-interaction taken out, the study in r²SCAN traps a hole 2.69 eV from the valence-band top, at a charge of 0. Methods can differ by half an eV or more on such a carrier, even on one structure.", "Places off the site weren't searched at a charge of −1, and so small an ion may lie lower at one. This Li has no valence electron left to give once the defect's charge is −1, so at +1 the further holes are on the host's atoms, some of which may have formed a new bond. Only the nearest neighbours are listed, so longer bonds may be left out.", "No starting structure put a second hole into the first one's distortion, so a state with two may lie lower than any here, which would deepen its level or add one.", "HSE06 often makes so wide a gap too narrow, by a few tenths of an eV or, in the widest, by over 2 eV, so levels may lie further from one edge or both than is given, and one just inside the true gap may be missed."]}, "run_times": {"this_property": ["Our DFT code, r²SCAN single point (18 atoms, 40 k-points): 8 s on 4 vCPUs (AMD EPYC).", "Our DFT code, HSE06 single point with band energies (18 atoms, 24 k-points, bands at 2 k-points): 48 s on 16 vCPUs (AMD EPYC).", "Our DFT code, r²SCAN single point with band energies (18 atoms, 72 k-points, bands at 4 k-points): 11 s on 4 vCPUs (AMD EPYC).", "Our DFT code, r²SCAN DFPT Γ-point phonons, permittivity and Born charges with their ground state (18 atoms, 40 k-points, further k-points of its own for the field's response): 30 s on 16 vCPUs (AMD EPYC).", "pydefect, finite-size charge corrections, 18 runs: 2 to 4 s each on 4 vCPUs, summing to 45 s.", "Its runs, timed or not, include those on the perfect crystal, and the semilocal search for the defect's structures."]}}